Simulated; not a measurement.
{"formula": "Ti3O5", "space_group": "P2/c", "property": "a calculation that gave no result", "of": {"calculation": "magnetocrystalline anisotropy", "settings": {"functional": "r2SCAN", "self-consistent": false}}, "method": {"name": "magnetocrystalline anisotropy, for the crystal as relaxed in r²SCAN+U (U = 1.4 eV on Ti)", "program": "dft"}, "notes": ["The remaining notes are on the crystal's structure and ground state.", "r²SCAN+U can choose the wrong magnetic order, or give one to a crystal that really has none.", "A U can give moments to a compound with one d electron that really has none, as it does the metal SrVO₃, and VO₂, whose ions really pair."], "structure": {"cell": {"a": 7.153, "b": 5.14, "c": 10.041, "beta": 108.79}, "sites": [["Ti", "4g", 0.1577, 0.2355, 0.3833], ["Ti", "4g", 0.2519, 0.2498, 0.7544], ["Ti", "4g", 0.3424, 0.2535, 0.1193], ["O", "2e", 0, 0.9426, 0.25], ["O", "2f", 0.5, 0.5398, 0.25], ["O", "4g", 0.1231, 0.3973, 0.1758], ["O", "4g", 0.2195, 0.0819, 0.5667], ["O", "4g", 0.2851, 0.4054, 0.9464], ["O", "4g", 0.396, 0.092, 0.3345]], "relaxed_in": "r²SCAN+U (U = 1.4 eV on Ti)", "starting_structure": "a measured one from the Crystallography Open Database"}, "ground_state": {"method": "r²SCAN+U", "program": "dft", "energy_above_hull_meV_per_atom": 0, "magnetic_order": "antiferromagnetic"}, "notes_on_the_results": {"notes": ["The anisotropy is not settled, since second variation couldn't be solved, and self-consistent runs alone aren't made for an order of so low a symmetry. The finest k-mesh has 50 points, with a smearing of 0.05 eV.", "The remaining notes are on the crystal's structure and ground state.", "Against the structure on which the magnetic orders were first compared, the lowest one's relaxation shifts atoms by up to 0.05 Å."]}, "run_times": {"this_calculation": ["r²SCAN single point with force-theorem magnetic anisotropy, stopped by an error (32 atoms, 50 k-points, spin-polarised): 2.5 min on 16 vCPUs (AMD EPYC).", "r²SCAN single point (32 atoms, 50 k-points, spin-polarised): 82 s on 16 vCPUs (AMD EPYC).", "pymatgen, Ewald sums of magnetic dipoles: 1 s on 4 vCPUs (AMD EPYC).", "Together these used 61 vCPU-minutes."]}}